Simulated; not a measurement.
{"formula": "Sr3Ir2Ga2", "space_group": "Pbcm", "property": "electric field gradients and quadrupole couplings", "method": {"name": "r²SCAN", "program": "dft", "known_error": "These runs use's own PAW data, which differ from the ground state's."}, "notes": ["The gradients are for atoms at rest. Vzz is the tensor's principal value of largest size. A coupling is the size of eQVzz/h, for the isotope's tabulated quadrupole moment Q (Stone, IAEA, INDC(NDS)-0833, 2021). A site's number counts its element's sites in the structure's order.", "Spin–orbit coupling is left out, which can move the gradients at and beside Ir. In our tests it moved some heavy elements' by next to nothing, and Bi's in Bi₂Se₃ by over half."], "caution": "Some of these results are doubtful; see the notes after them.", "structure": {"cell": {"a": 6.105, "b": 8.105, "c": 14.032}, "sites": [["Sr", "4d", 0.1339, 0.2344, 0.25], ["Sr", "8e", 0.3602, 0.6064, 0.5974], ["Ir", "8e", 0.1366, 0.5236, 0.0915], ["Ga", "4c", 0.0834, 0.25, 0], ["Ga", "4d", 0.3166, 0.5816, 0.25]], "relaxed_in": "r²SCAN", "starting_structure": "a calculated one from the Alexandria database"}, "values": {"sites": {"Sr1": {"Vzz_1e21_V_per_m2": 7.5, "asymmetry": 0.56, "isotope": "87Sr", "quadrupole_coupling_size_MHz": 55.3, "highest_NQR_line_MHz": 8.98}, "Sr2": {"Vzz_1e21_V_per_m2": 9.82, "asymmetry": 0.9, "isotope": "87Sr", "quadrupole_coupling_size_MHz": 72.4, "highest_NQR_line_MHz": 11.2}, "Ir": {"Vzz_1e21_V_per_m2": -25.6, "asymmetry": 0.87, "Vzz_axis": "towards a neighbouring Ga", "isotope": "191Ir", "quadrupole_coupling_size_MHz": 505, "highest_NQR_line_MHz": 283}, "Ga1": {"Vzz_1e21_V_per_m2": -7.94, "asymmetry": 0.69, "isotope": "69Ga", "quadrupole_coupling_size_MHz": 32.8, "highest_NQR_line_MHz": 17.7}, "Ga2": {"Vzz_1e21_V_per_m2": -12.3, "asymmetry": 0.76, "isotope": "69Ga", "quadrupole_coupling_size_MHz": 50.8, "highest_NQR_line_MHz": 27.7}}}, "ground_state": {"method": "r²SCAN", "program": "dft", "energy_above_hull_meV_per_atom": 26, "magnetic_order": "none"}, "notes_on_the_results": {"notes": ["By Löwdin's projections in the DFT code, Ir's d orbitals hold 8.21 electrons, and dxy + dx²−y² − (dxz + dyz)/2 − dz² is +0.16, with z along the axis of Vzz. These counts move charge from anions to cations, so they compare only between sites with like neighbours, and to about 0.03 electron. A positive imbalance makes Vzz more positive, but uneven p orbitals, which aren't counted, often outweigh it.", "The gradient at Ir is less sure than the known error says.", "At Sr1, Sr2, Ga1 and Ga2, a coarser mesh of k-points may change the gradient by up to a quarter, or by 0.04 × 10²¹ V/m² where it is small.", "Where the asymmetry is near 1, Vzz's sign and axis say little."]}, "run_times": {"this_property": ["r²SCAN single point with electric field gradients (28 atoms, 150 k-points): 88 s on 4 vCPUs (Intel Xeon).", "r²SCAN single point with electric field gradients on a coarser k-mesh as a check (28 atoms, 105 k-points): 1.8 min on 4 vCPUs (Intel Xeon).", "r²SCAN single point (28 atoms, 126 k-points): 67 s on 16 vCPUs (Intel Xeon).", "Together these used 31 vCPU-minutes."]}}